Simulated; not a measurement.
{"formula": "Mg2Ge", "space_group": "Fm-3m", "property": "sound speeds, the Debye temperature, and rough estimates of the thermal conductivity", "method": {"name": "Christoffel's equation for sound, starting from the crystal as relaxed in revPBE+D3", "program": "dft", "run_in": "revPBE+D3", "by_quantity": ["Debye temperature, longitudinal speed of sound, transverse speed of sound: revPBE+D3, from the elastic constants"], "in_general": "The elastic constants, from strained cells in the ground state's own method, give the speeds and the Debye temperature. Cahill's model gives the conductivity of a glass, and Slack's formula a rough one for the crystal, with no scattering calculated and the anharmonicity guessed from Poisson's ratio. In our test on 51 measured crystals, with r²SCAN's elastic constants, Slack's was typically off by a factor of 2.6, either way. The ground state's own program gives the stresses. Our own scripts fit the elastic constants to them, and apply the published formulas."}, "values": {"longitudinal_sound_speed_of_a_polycrystal_in_km/s": 6.14, "shear_sound_speed_of_a_polycrystal_in_km/s": 3.88, "Debye_mean_of_the_sound_speeds_in_km/s": 4.27, "highest_sound_speed_in_any_direction_in_km/s": 6.16, "lowest_sound_speed_in_any_direction_in_km/s": 3.85, "acoustic_impedance_of_a_polycrystal_in_MRayl": 19.9, "Debye_temperature_from_the_elastic_constants_in_K": 463, "least_lattice_thermal_conductivity_at_300_K_by_Cahill's_model_in_W/(m_K)": 0.9, "lattice_thermal_conductivity_at_300_K_by_Slack's_formula_in_W/(m_K)": 43.6}, "structure": {"cell": {"a": 6.283}, "sites": [["Mg", "8c", 0.25, 0.25, 0.25], ["Ge", "4a", 0, 0, 0]], "relaxed_in": "revPBE+D3", "starting_structure": "a measured one from the Crystallography Open Database"}, "notes_on_the_results": {"notes": ["Sound, from the elastic constants by the DFT code's revPBE+D3: in a polycrystal 6.14 km/s lengthwise and 3.88 in shear, from a bulk modulus of 57.0 GPa, a shear modulus of 49.0 GPa and a density of 3.25 g/cm³. Its acoustic impedance is 19.9 MRayl.", "The three waves' speeds in km/s are 6.11, 3.91 and 3.91 along a. Over all directions they range from 3.85 to 6.16.", "Debye temperature: 463 K, from a mean speed of 4.27 km/s, which is over the single crystal's directions and weights the slowest waves most.", "Cahill's model gives 0.90 W/(m K) at 300 K for the conductivity that its lattice would have as a glass, which is roughly the least that it could have.", "Slack's formula gives 44 W/(m K) at 300 K, for 3 atoms in the primitive cell and a Grüneisen parameter of 1.16, which is only guessed from Poisson's ratio, 0.17. No scattering of phonons was calculated."]}, "run_times": {"this_calculation": ["revPBE+D3 relaxation in a fixed cell for the elastic constants, 2 runs (3 atoms, 17×17×17 k-mesh, 3 steps): 23 to 35 s each on 16 vCPUs (Intel Xeon)."]}}